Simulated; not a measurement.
{"material": "perovskite BaTiO₃, as a (001) film at +2% biaxial strain", "wanted": "its permittivity, soft modes and gap, as a capacitor's dielectric", "series": ["perovskite ATiO₃, as a (001) film at +2% biaxial strain: A changes", "perovskite BaTiO₃, as a (001) film under biaxial strain: the strain changes", "perovskite BaTiO₃, as a (hkl) film at +2% biaxial strain: the film's plane changes", "perovskite BaMO₃, as a (001) film at +2% biaxial strain: M changes"], "method": "Plane-wave PAW DFT in VASP 6.6.1 (a patched build, r10), at 0 K and without spin, in a neutral periodic cell, Ba₄Ti₄O₁₂. It has a cutoff of 600 eV, mostly the GW potentials, a correction for Pulay stress, and 16 k-points, moved a quarter of a step off Γ. The learned potential PET-MAD searched for distortions from 34 shaken starts, in 2 orientations, and PBEsol relaxed its lowest 3 minima and went on from the lowest. Each functional relaxed the atoms and the lattice itself, and went on downhill wherever a vibration at Γ was unstable, alone or with a strain, whose stiffness was taken from the learned potential. So only distortions with this cell's period were tried. The film is a bulk cell with no surfaces, which can stretch and shear out of its plane. Its strain is counted from the stress-free cell's lattice in the same functional, made cubic at its own volume, and is positive in tension. Force constants are by central differences: along all 57 directions in PBEsol, and along the soft and polar ones (10 in r²SCAN+rVV10 and 10 in the LDA) in the others, with PBEsol's between the rest. Optical permittivities and Born charges are by perturbation theory, which VASP doesn't have for meta-GGAs. So each permittivity that is labelled r²SCAN+rVV10 has that functional's structure and forces, but PBEsol's optical part and Born charges on that structure. For fields of 1 MV/cm, the atoms are relaxed at fixed strain under the field's forces on their zero-field Born charges, with the symmetry that the field leaves. Gaps are on a finer mesh through Γ. A hybrid's is for the r²SCAN+rVV10 structure, as PBEsol's gap there plus the hybrid's change from it on a coarse mesh. The dielectric-dependent hybrid is PBE0 with its share of exact exchange set to 1 over PBEsol's mean optical permittivity there.", "definitions": "Permittivities are relative and at fixed strain, for one domain with classical ions at 0 K, and have no part from moving walls, hopping defects or carriers. a, b and c are the conventional axes of the ideal perovskite structure, as this cell deforms them. Where it shears them, values along a, b and c are along the three perpendicular directions that lie nearest to them. A mean is a third of the trace. A numerical range is for every force constant being 0.1 eV/Å² stiffer or softer, and a permittivity is given as over a value where a direction that carries a dipole is too flat to resolve. The permittivity between two fields is the change in electric displacement over the change in field, each applied to the relaxed cell. An axis's soft mode is the lowest transverse vibration that gives at least a tenth of the ions' permittivity along it, or else the one that gives most. Where several give about a tenth, a slight change in the forces can change which that is. Even with no strain, a film's plane can split equal vibrations, and so their share. A negative frequency is an imaginary one. A polar distortion is one that allows a polarisation which the ions on their ideal sites wouldn't, and may be only a dopant's off-centring. Shifts are from the nearest ideal sites, less the anions' mean shift. Their polarisation has no part from the electrons, and includes that of the atoms that move around a dopant or vacancy, which isn't ferroelectricity. Space groups hold within 0.012 Å, and coordinations are Hoppe's effective ones. A cell's framework is the bonds of the cations on Ti's sites, up to 1.3 times each one's mean length. The cell counts as its phase while it keeps most of the ideal framework's bonds, gains few others, and keeps roughly its shape, so it may be tilted, distorted, or rebuilt around a dopant.", "known_errors": ["Against measurements, where the first method is judged by marks that were set beforehand. In these checks alone, a cell with any polar distortion counts as having a 1/ε of 0, since none of the measured crystals is ferroelectric.", "1/ε of titanates and KTaO₃ at room temperature, in r²SCAN+rVV10, PBEsol and the LDA: 5 values are off by a mean 46%, 61% and 32%, or with signs −43%, −61% and −12% (mark 20%). That misses. Scored again afterwards, with each polar cell's own permittivity: 5 values are off by a mean 36%, 42% and 32%, or with signs −33%, −41% and −12%.", "1/ε of rutile, titanates and BaZrO₃ under 50 K, in r²SCAN+rVV10, PBEsol and the LDA: 6 values are off by a mean 32%, 49% and 31%, or with signs −27%, −49% and −2.7% (mark 20%). That misses.", "1/ε between undoped oxides or their axes, in r²SCAN+rVV10, PBEsol and the LDA: 20 changes are off by 23%, 24% and 26% of their mean size (mark 50%); the sign is right in 20, 20 and 20 of 20 (mark 80%). That passes. Scored again afterwards, with each polar cell's own permittivity: 20 changes are off by 24%, 26% and 26% of their mean size; the sign is right in 20, 19 and 20 of 20.", "Whether a crystal, alloy or strained film is ferroelectric when cold, in r²SCAN+rVV10, PBEsol and the LDA: it's right in 17, 15 and 17 of 19 (mark 80%). That passes.", "Anatase's soft mode under strain, with no measurement on strained rutile, in r²SCAN+rVV10, PBEsol and the LDA: 3 changes are off by 113%, 121% and 62% of their mean size (mark 50%); the sign is right in 3, 3 and 3 of 3 (mark 100%). That misses.", "SrTiO₃'s permittivity between ±1 MV/cm at room temperature, from a fit that is probably extrapolated, and which of two directions in rutile a field lowers more, in r²SCAN+rVV10, PBEsol and the LDA: 1 value is off by 39%, 54% and 17%, or with signs 39%, 54% and 17% (mark 30%); the sign is right in 1, 1 and 1 of 1 (mark 100%). That misses.", "Undoped oxides' soft modes at room temperature, in r²SCAN+rVV10, PBEsol and the LDA: 11 values are off by a mean 17%, 27% and 15%, or with signs −14%, −27% and −9% (mark 15%). That misses.", "Lattice constants from rutile to RuO₂, IrO₂ and SnO₂, in r²SCAN+rVV10, PBEsol and the LDA: 6 changes are off by 10%, 17% and 16% of their mean size (mark 20%); the sign is right in 6, 6 and 6 of 6 (mark 100%). That passes.", "Undoped oxides' lattice constants at room temperature, in r²SCAN+rVV10, PBEsol and the LDA: 12 values are off by a mean 0.2%, 0.3% and 1.2%, or with signs −0.2%, −0.3% and −1.2% (mark 0.5%). That passes.", "Undoped oxides' optical permittivity, which for the first method is PBEsol's on its structure, in r²SCAN+rVV10, PBEsol and the LDA: 7 values are off by a mean 15%, 16% and 15%, or with signs 15%, 16% and 15% (mark 10%). That misses.", "Undoped oxides' gaps, mostly optical ones, in HSE06, the dielectric-dependent hybrid, r²SCAN+rVV10, PBEsol and the LDA: 18 values are off by a mean 8%, 6%, 29%, 42% and 40%, or with signs −2.6%, 3.0%, −29%, −42% and −40% (mark 10%); 11 changes are off by 38%, 20%, 38%, 48% and 43% of their mean size (mark 50%); the sign is right in 10, 11, 10, 9 and 10 of 11 (mark 80%). That passes.", "A ferroelectric cell's permittivity is that of one frozen domain. So a dopant or strain that makes it more polar can lower it here, and yet raise it at room temperature, by bringing the Curie point nearer. No such permittivity has a check against measurements.", "A finer k-mesh moved a soft mode's force constant by up to 0.1 eV/Å² in rutile, anatase and SrTiO₃, which is about 3% of a permittivity of 100, and 30% of one of 1,000. Equivalent axes can differ by as much. Four cases were repeated whole on finer meshes, which moved their gaps by under 1%.", "In the first 63 repeats in Quantum ESPRESSO, with other potentials, PBEsol's 1/ε differed by a median 3%. Soft crystals differed more: KTaO₃'s permittivity was about 330 here and 2,500 there, and BaO's 109 and 75.", "The learned potential slightly favours polar forms. Of the first 135 cells that were searched again from another seed, two ended lower, by 1 and 4 meV per formula unit. "], "doubts": ["Some of these results are doubtful; see the notes after them."], "static_permittivity_normal_to_the_film": {"r²SCAN+rVV10": 137, "PBEsol": 137, "LDA": 108}, "static_permittivity_along_a_b_c": {"r²SCAN+rVV10": [27.1, 27.1, 137], "PBEsol": [30.1, 30.1, 137], "LDA": [35.0, 35.0, 108]}, "mean_static_permittivity": {"r²SCAN+rVV10": 63.7, "PBEsol": 65.8, "LDA": 59.2}, "principal_static_permittivities": {"r²SCAN+rVV10": [20.2, 33.9, 137], "PBEsol": [22.6, 37.6, 137], "LDA": [26.3, 43.6, 108]}, "optical_permittivity_along_a_b_c": {"PBEsol on the r²SCAN+rVV10 structure": [5.51, 5.51, 6.13], "PBEsol": [5.57, 5.57, 6.16], "LDA": [5.75, 5.75, 6.31]}, "normal to the film": {"static_permittivity's_numerical_range": {"r²SCAN+rVV10": [131, 144], "PBEsol": [131, 144], "LDA": [104, 112]}, "permittivity_between_fields_of_±1_MV_per_cm": {"r²SCAN+rVV10": 112, "PBEsol": 113, "LDA": 97.4}, "polarisation_gained_in_each_field_uC_per_cm2": {"r²SCAN+rVV10": [9.85, 9.85], "PBEsol": [9.87, 9.87], "LDA": [8.53, 8.53]}, "energy_stored_in_each_field_J_per_cm3": {"r²SCAN+rVV10": [4.49, 4.49], "PBEsol": [4.45, 4.45], "LDA": [4.05, 4.05]}}, "soft_mode_along_a_b_c_per_cm": {"r²SCAN+rVV10": [163, 163, 135], "PBEsol": [151, 151, 136], "LDA": [160, 160, 159]}, "its_share_of_the_ions'_permittivity": {"r²SCAN+rVV10": [0.21, 0.21, 0.97], "PBEsol": [0.23, 0.23, 0.99], "LDA": [0.21, 0.21, 0.98]}, "the_cell's_lowest_and_highest_optical_vibration_per_cm": {"PBEsol": [98, 767]}, "gap_eV": {"r²SCAN+rVV10": 2.72, "PBEsol": 2.31, "LDA": 2.2, "HSE06": 3.85, "dielectric-dependent hybrid": 3.91}, "dielectric-dependent_hybrid's_share_of_exact_exchange": 0.175, "space_group": {"r²SCAN+rVV10": "Amm2, with a polar distortion", "PBEsol": "Amm2, with a polar distortion", "LDA": "Amm2, with a polar distortion"}, "a_b_c_A": {"r²SCAN+rVV10": [4.086, 4.086, 3.923], "PBEsol": [4.07, 4.07, 3.911], "LDA": [4.027, 4.027, 3.882]}, "angles_deg": {"r²SCAN+rVV10": [90.0, 90.0, 90.0], "PBEsol": [90.0, 90.0, 90.0], "LDA": [90.0, 90.0, 90.0]}, "volume_per_formula_unit_A3": {"r²SCAN+rVV10": 65.49, "PBEsol": 64.78, "LDA": 62.95}, "mean_polar_shift_of_Ti_along_a_b_c_A": {"r²SCAN+rVV10": [-0.161, -0.161, 0.0], "PBEsol": [-0.157, -0.157, 0.0], "LDA": [-0.137, -0.137, 0.0]}, "polarisation_of_the_ions'_shifts_by_formal_charges_uC_per_cm2": {"r²SCAN+rVV10": 28.6, "PBEsol": 28.6, "LDA": 25.6}, "mean_angle_at_the_anions_that_join_octahedra_deg": {"r²SCAN+rVV10": 170.9, "PBEsol": 171.0, "LDA": 172.0}, "as_a_film": {"normal_along_a_b_c": [0.0, 0.0, 1.0], "mean_stress_in_the_plane_GPa": {"r²SCAN+rVV10": 2.3, "PBEsol": 2.4, "LDA": 3.4}, "energy_over_the_stress-free_cell_meV_per_formula_unit": {"r²SCAN+rVV10": 17.1, "PBEsol": 17.3, "LDA": 25.6}}, "what_explains_them_in_r²SCAN+rVV10": {"by_element": {"Ba": {"mean_bond_A": 2.844, "shortest_bond_A": 2.763, "coordination": 11.8, "largest_shift_A": 0.13, "mean_PBEsol_born_charge_along_a_b_c_e": [2.83, 2.83, 2.73]}, "Ti": {"mean_bond_A": 1.934, "shortest_bond_A": 1.848, "coordination": 4.8, "largest_shift_A": 0.23, "mean_PBEsol_born_charge_along_a_b_c_e": [5.5, 5.5, 6.8]}, "O": {"largest_shift_A": 0.05, "mean_PBEsol_born_charge_along_a_b_c_e": [-2.78, -2.78, -3.18]}}, "framework's_bonds": {"ideal": 24, "lost": 0, "new": 0}, "valence_edge": {"over_the_mean_potential_at_the_oxygen_cores_eV": 122.12, "elements'_shares": {"O": 0.99}}, "conduction_edge": {"over_the_mean_potential_at_the_oxygen_cores_eV": 124.84, "elements'_shares": {"Ti": 0.91, "O": 0.08}}}, "changes": {"from": "perovskite BaTiO₃, as a (001) film at 0% biaxial strain", "1000 over the static permittivity normal to the film": {"r²SCAN+rVV10": -13.3, "PBEsol": -10.7, "LDA": -1.7, "methods_agree_on_the_sign": "yes"}, "1000 over the mean static permittivity": {"r²SCAN+rVV10": -4.6, "PBEsol": -2.5, "LDA": 5.8, "methods_agree_on_the_sign": "no"}, "the permittivity between fields of ±1 MV/cm normal to the film": {"r²SCAN+rVV10": 59.7, "PBEsol": 48.1, "LDA": -162.6, "methods_agree_on_the_sign": "no"}, "the gap, in eV": {"r²SCAN+rVV10": -0.03, "PBEsol": 0.0, "LDA": 0.07, "HSE06": -0.01, "dielectric-dependent hybrid": 0.04, "methods_agree_on_the_sign": "no"}}, "r²SCAN+rVV10_structure": {"cell_A": [[4.086, 0.0, 3.923], [-4.086, 0.0, 3.923], [0.0, -8.172, 0.0]], "fractional_positions": {"Ba": "0.9949 0.0051 0.5051; 0.9949 0.0051 0.0051; 0.4949 0.5051 0.5051; 0.4949 0.5051 0.0051", "Ti": "0.9865 0.5135 0.7634; 0.9865 0.5135 0.2634; 0.4865 0.0135 0.7634; 0.4865 0.0135 0.2634", "O": "0.0019 0.4981 0.4891; 0.0019 0.4981 0.9891; 0.2609 0.2391 0.7481; 0.5019 0.9981 0.4891; 0.2609 0.2391 0.2481; 0.5019 0.9981 0.9891; 0.2558 0.7442 0.7442; 0.2558 0.7442 0.2442; 0.7558 0.2442 0.7442; 0.7609 0.7391 0.7481; 0.7558 0.2442 0.2442; 0.7609 0.7391 0.2481"}}, "notes_on_the_results": {"doubts": ["In r²SCAN+rVV10, PBEsol and the LDA the cell is polar, so its permittivity may be a frozen ferroelectric's, and far from that at room temperature."]}, "run_times": ["a search with the learned potential PET-MAD, 2 runs (20 atoms): 81 to 115 s each on 16 vCPUs (AMD EPYC).", "PBEsol relaxation in VASP, 8 runs (20 atoms): 166 to 265 s each on 16 vCPUs (AMD EPYC, Intel Xeon).", "PBEsol forces on displaced atoms in VASP, 4 runs (20 atoms): 519 to 845 s each on 16 vCPUs (AMD EPYC, Intel Xeon).", "r²SCAN+rVV10 relaxation in VASP, 2 runs (20 atoms): 628 to 855 s each on 16 vCPUs (AMD EPYC).", "PBEsol permittivity and Born charges by perturbation theory in VASP, 3 runs (20 atoms): 779 to 1,120 s each on 16 vCPUs (AMD EPYC, Intel Xeon).", "r²SCAN+rVV10 forces on displaced atoms in VASP, 4 runs (20 atoms): 716 to 859 s each on 16 vCPUs (AMD EPYC).", "r²SCAN+rVV10 relaxation under constant forces in VASP (20 atoms): 1,660 s on 16 vCPUs (AMD EPYC).", "r²SCAN+rVV10 levels on a fine mesh in VASP (20 atoms): 433 s on 16 vCPUs (AMD EPYC).", "PBEsol relaxation under constant forces in VASP (20 atoms): 175 s on 16 vCPUs (AMD EPYC).", "PBEsol levels on a fine mesh in VASP, 3 runs (20 atoms): 136 to 291 s each on 16 vCPUs (AMD EPYC, Intel Xeon).", "LDA relaxation in VASP, 2 runs (20 atoms): 146 to 174 s each on 16 vCPUs (AMD EPYC, Intel Xeon).", "LDA forces on displaced atoms in VASP, 2 runs (20 atoms): 481 to 547 s each on 16 vCPUs (AMD EPYC, Intel Xeon).", "LDA permittivity and Born charges by perturbation theory in VASP (20 atoms): 755 s on 16 vCPUs (AMD EPYC).", "LDA relaxation under constant forces in VASP (20 atoms): 302 s on 16 vCPUs (AMD EPYC).", "LDA levels on a fine mesh in VASP (20 atoms): 155 s on 16 vCPUs (AMD EPYC).", "HSE06 single point in VASP, 2 runs (20 atoms): 410 to 427 s each on 32 vCPUs (AMD EPYC).", "dielectric-dependent hybrid single point in VASP (20 atoms): 345 s on 32 vCPUs (AMD EPYC)."]}